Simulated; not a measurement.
{"formula": "Co3VSe4", "space_group": "R3m", "property": "refractive index and optical absorption", "method": {"name": "r²SCAN by independent particles, moved to HSE06's gap, without excitons, local fields, phonons or spin–orbit coupling", "program": "dft", "known_error": "We have no test on magnets, and in our tests on 54 other crystals with direct gaps over 1.2 eV, it missed the refractive index measured below the gap by 3% on average."}, "notes": ["In a magnet one shift for all transitions is crude, and those within an ion's own shell, which colour many such crystals, are missing.", "HSE06 can open a false gap in a magnetic chalcogenide, pnictide or intermetallic compound of V, Cr, Fe, Co or Ni that is really a metal, or make a real gap far too wide: in one of our tests three times the measured one.", "The onsets share the error of HSE06's gap. In our tests on 44 magnetic insulators of 3d metals, HSE06 missed the measured gap, mostly an edge of absorption, by 0.7 eV on average, and was usually too wide.", "The remaining notes are on the crystal's structure and ground state.", "r²SCAN's large moments can open a gap in a chalcogenide or pnictide of Fe, Co or Ni that is really a metal, as FeSe is, though a real gap may also be over twice as wide.", "r²SCAN can choose the wrong magnetic order, or give one to a crystal that really has none.", "r²SCAN puts the magnetic metals Cr, Fe and Co too low in energy beside many of their compounds, so this crystal's energy above the hull may be too high."], "structure": {"cell": {"a": 7.935, "c": 9.18}, "sites": [["Co", "9b", 0.1634, 0.8366, 0], ["V", "3a", 0, 0, 0.1851], ["Se", "3a", 0, 0, 0.9227], ["Se", "9b", 0.1651, 0.8349, 0.2605]], "relaxed_in": "r²SCAN", "starting_structure": "a calculated one from the Alexandria database"}, "values": {"refractive_index_at_long_wavelengths": 3.19, "electronic_permittivity": 10.2, "refractive_index_at_589_nm": 3.78, "refractive_index_at_589_nm_by_polarisation": {"across c": 3.94, "along c": 3.48}, "birefringence_at_long_wavelengths": 0.323, "birefringence_at_589_nm": 0.461, "abbe_number": null, "onset_of_direct_absorption_at_1_per_μm_eV": 1.73, "onset_above_band_gap_eV": 0.0, "onset_of_direct_absorption_at_10_per_μm_eV": 1.83, "direct_absorption_at_589_nm_per_μm": 24, "efficiency_of_an_ideal_solar_cell_0.5_μm_thick_by_direct_absorption_percent": 28.3}, "ground_state": {"method": "r²SCAN", "program": "dft", "energy_above_hull_meV_per_atom": 33, "magnetic_order": "antiferromagnetic"}, "notes_on_the_results": {"notes": ["Every transition is moved up by 0.83 eV, which makes the least direct gap 1.73 eV, as in HSE06. That is also its band gap.", "The transition across r²SCAN's least direct gap is weak: its Kane energy 2|p|²/m is 0.05 eV, as a mean over polarisations (0.08 across c and 0.00 along c). That is summed over the 2 transitions within about 0.03 eV of the lowest. The first transition at that point whose mean Kane energy is 1 eV or more lies 2.47 eV higher.", "Some polarisation reaches 1 per μm at 1.73 eV, and at 1.82 eV all of them do, a spread of 0.09 eV. By axis, it is first reached at 1.73 eV across c and 1.82 eV along c.", "Up to 9 eV, the mean ε₂, smoothed by 0.1 eV, has peaks of 13 at 2.7 eV, 9.4 at 3.9 eV and 6.0 at 6.5 eV.", "Light of 589 nm lies above the direct gap, so the index there is the real part of a complex one, which we haven't tested and which can change fast with the wavelength. The mean index doesn't rise from 656 nm to 486, where it is 4.48 and 3.92, so it has no Abbe number.", "Sunlight (AM1.5G) offers 21.8 mA/cm² above the band gap of 1.73 eV, of which a film 500 nm thick on a mirror, with no reflection at its front, absorbs 21.5. With only the radiative loss of a perfect absorber with that gap, a film's efficiency would be 28.3%.", "The remaining notes are on the crystal's structure and ground state.", "The crystal's relaxation began in space group P-43m with 8 atoms in the primitive cell, and didn't keep that symmetry."]}, "run_times": {"this_property": ["HSE06 single point with band energies (16 atoms, 3×3×3 k-mesh, bands at 8 k-points, spin-polarised): 2.4 min on 16 vCPUs (AMD EPYC).", "r²SCAN single point with independent-particle optics (16 atoms, 5×5×5 k-mesh, 232 bands, k·p interpolation between the k-points, spin-polarised): 72 s on 16 vCPUs (AMD EPYC).", "r²SCAN single point with independent-particle optics (16 atoms, 5×5×5 k-mesh, 1 k-point for the optics, 63 empty bands, spin-polarised): 49 s on 16 vCPUs (AMD EPYC).", "Together these used 70 vCPU-minutes."]}}